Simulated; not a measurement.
{"formula": "LaMg3Ni", "space_group": "P2_1/m", "property": "relaxed structure and formation energy", "method": {"name": "r²SCAN", "program": "dft", "known_error": "On alloys and other crystals with few anions or none in our tests, it missed measured formation enthalpies by 0.05 eV per atom and volumes by 1.5% on average. Its competing phases and elements may have used any of our builds. Put on one zero, their energies agreed within 0.13 meV per atom in nine of ten, but about one magnetic run in fifty ended in another state."}, "notes": ["A learned potential took the relaxation's first steps, and DFT finished it. No distortion of lower symmetry was looked for, except any that an order of spins or orbitals brings, so the crystal may be unstable against one.", "The hull is built from a list of measured and predicted phases of these elements, in the same method. Most of those were relaxed by a learned potential and then loosely by DFT, which in a few left the potential's cell as it was.", "In our tests the cohesive energies of 22 transition metals missed by 0.4 eV per atom on average, and a compound carries its elements' errors in proportion.", "The states at the Fermi level are averaged over about 0.1 eV.", "A label such as Mg1 counts that element's sites, in the structure's order.", "The formation energy is relative to double hcp La, hcp Mg and ferromagnetic fcc Ni.", "Our list of phases has no other structure of this formula, so none was compared."], "structure": {"cell": {"a": 5.477, "b": 5.961, "c": 7.342, "beta": 108.77}, "sites": [["La", "2e", 0.0891, 0.25, 0.3968], ["Mg", "2e", 0.0356, 0.25, 0.886], ["Mg", "4f", 0.4833, 0.5031, 0.2044], ["Ni", "2e", 0.6666, 0.25, 0.525]], "relaxed_in": "r²SCAN", "before_relaxation": {"source": "a calculated one from the Alexandria database", "space_group": "P2_1/m", "cell": {"a": 5.525, "b": 5.952, "c": 7.39, "beta": 109.86}, "sites": [["La", "2e", 0.0913, 0.25, 0.3926], ["Mg", "2e", 0.0381, 0.25, 0.8848], ["Mg", "4f", 0.4843, 0.5032, 0.204], ["Ni", "2e", 0.6677, 0.25, 0.5276]]}}, "values": {"formation_energy_eV_per_atom": -0.142, "energy_above_hull_meV_per_atom": 34, "cohesive_energy_eV_per_atom": 2.89, "band_gap_eV": 0.0, "states_at_fermi_level_per_eV_per_atom": 0.49, "unenhanced_sommerfeld_coefficient_mJ_per_K2_per_mol_of_atoms": 1.16, "density_g_per_cm3": 3.96, "volume_Å3_per_atom": 22.69, "magnetic_order": "none", "dimensions_of_bonding": 3, "is_polar": false, "nearest_neighbours_Å": {"Mg–Ni": 2.7, "La–Ni": 2.76}, "neighbours": {"La": "4 Ni (1 at 2.76, 1 at 3.00 and 2 at 3.24 Å), 10 Mg at 3.30 to 3.70 Å and 2 La at 3.62 Å", "Mg1": "1 Ni at 2.77 Å, 8 Mg at 3.08 to 3.50 Å and 4 La (2 at 3.57, 1 at 3.67 and 1 at 3.70 Å)", "Mg2": "2 Ni at 2.70 and 2.80 Å, 6 Mg at 2.94 to 3.27 Å and 3 La (1 at 3.30, 1 at 3.44 and 1 at 3.50 Å)", "Ni": "5 Mg (2 at 2.70, 1 at 2.77 and 2 at 2.80 Å) and 4 La (1 at 2.76, 1 at 3.00 and 2 at 3.24 Å)"}, "shortest_distances_of_other_pairs_Å": {"Ni–Ni": 3.45}, "lowest_mixture_of_other_formulas": [{"formula": "LaMg2Ni", "space_group": "Cmcm", "share_of_atoms": 0.706, "formation_energy_eV_per_atom": -0.208, "structure_is_from": "the Materials Project"}, {"formula": "La2Mg17", "space_group": "P6_3/mmc", "share_of_atoms": 0.224, "formation_energy_eV_per_atom": -0.093, "structure_is_from": "the Materials Project"}, {"formula": "Mg2Ni", "space_group": "P6_222", "share_of_atoms": 0.071, "formation_energy_eV_per_atom": -0.123, "structure_is_from": "the Materials Project"}], "energy_above_that_mixture_meV_per_atom": 34}, "notes_on_the_results": {"notes": ["The relaxed crystal is itself among the listed phases, one from Alexandria.", "No lower state came from starting with parallel or opposed spins."]}, "run_times": {"relaxation_and_ground_state": ["The learned potential PET-OMat, first guess at the structure, which DFT may not use (10 atoms): 8 s on 4 vCPUs (Intel Xeon).", "r²SCAN single point, 14 runs: from 9 s (10 atoms, 144 k-points, light settings) to 58 s (10 atoms, 150 k-points, spin-polarised, light settings) on 4 vCPUs, summing to 6.1 min.", "r²SCAN relaxation (10 atoms, 200 k-points, 6 steps): 52 s on 4 vCPUs (Intel Xeon Platinum 8375C).", "r²SCAN single point with band energies (10 atoms, 200 k-points, bands at 292 k-points): 3 s on one H100 GPU.", "Together these used 29 vCPU-minutes and 3 s of an H100."]}}